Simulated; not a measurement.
{"formula": "CuCl", "space_group": "F-43m", "property": "relaxed structure and ground state", "method": {"name": "PBEsol", "program": "VASP 6.6.1", "in_general": "The crystal is relaxed with density functional theory in VASP, a plane-wave PAW code, using PBEsol, a GGA functional, with spin. DFT starts from a learned potential's guess (PET-MAD or PET-OMat) where that lies near the starting structure, and from the starting structure too where the guess goes far. A few collinear magnetic orders are tried wherever a moment survives, and the relaxation keeps the starting symmetry unless such an order lowers it. All this is at 0 K, for perfectly ordered crystals, without zero-point energy, spin–orbit coupling, a Hubbard U or long-range dispersion forces. VASP gives the energies, forces and stresses, and our own optimiser moves the atoms and the cell, with the stress corrected for the finite cutoff."}, "structure": {"cell": {"a": 5.296}, "sites": [["Cu", "4a", 0, 0, 0], ["Cl", "4c", 0.25, 0.25, 0.25]], "relaxed_in": "PBEsol", "starting_structure": "a measured one from the Crystallography Open Database", "before_relaxation": {"space_group": "F-43m", "cell": {"a": 5.42}, "sites": [["Cu", "4a", 0, 0, 0], ["Cl", "4c", 0.25, 0.25, 0.25]]}}, "values": {"volume_Å3_per_atom": 18.57, "density_g_per_cm3": 4.43, "formation_energy_eV_per_atom": -0.413, "band_gap_eV": 0.55, "least_direct_gap_eV": 0.55, "magnetic_order": "none"}, "measured": ["Measured at an unlisted temperature: a = 5.420 Å (Hull and Keen, Physical Review B, 1994; COD 9013925). The relaxed volume is 6.7% smaller."], "notes_on_the_results": {"notes": ["Relaxed CuCl: space group F-43m, 2 atoms in the primitive cell, 18.57 Å³ per atom, 4.43 g/cm³", "Neighbours: Cu has 4 Cl at 2.29 Å [CuCl₄ tetrahedron]. Cl has 4 Cu at 2.29 Å. The shortest Cu–Cu distance is 3.75 Å.", "Formation energy: −0.413 eV per atom, from fcc Cu (space group Fm-3m) and Cl₂ molecules.", "Magnetism: no moments. No lower state came from starting with parallel or opposed spins.", "Band gap (PBEsol): 0.55 eV, direct, at Γ."]}, "run_times": {"this_calculation": ["VASP, PBEsol single point, 5 runs: from 5 s (2 atoms, 6×6×6 k-mesh, light settings) to 8 s (4 atoms, 108 k-points, spin-polarised, light settings) on 16 vCPUs, summing to 33 s.", "The learned potential PET-OMat, finite-difference Hessian to precondition DFT's relaxation (2 atoms): 9 s on 4 vCPUs (AMD EPYC).", "VASP, PBEsol relaxation (2 atoms, 6×6×6 k-mesh, 3 steps): 12 s on 16 vCPUs (AMD EPYC).", "VASP, PBEsol single point with band energies (2 atoms, 8×8×8 k-mesh, bands at 110 k-points): 9 s on 16 vCPUs (AMD EPYC).", "Together these used 15 vCPU-minutes."]}}